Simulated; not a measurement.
{"formula": "CeB6", "space_group": "Pm-3m", "property": "sound speeds, the Debye temperature, and rough estimates of the thermal conductivity", "method": {"name": "Christoffel's equation for sound, starting from the crystal as relaxed in PBEsol", "program": "dft", "run_in": "PBEsol", "by_quantity": ["Debye temperature, longitudinal speed of sound, transverse speed of sound: PBEsol, from the elastic constants"], "in_general": "The elastic constants, from strained cells in the ground state's own method, give the speeds and the Debye temperature. Cahill's model gives the conductivity of a glass, and Slack's formula a rough one for the crystal, with no scattering calculated and the anharmonicity guessed from Poisson's ratio. In our test on 51 measured crystals, with r²SCAN's elastic constants, Slack's was typically off by a factor of 2.6, either way. The ground state's own program gives the stresses. Our own scripts fit the elastic constants to them, and apply the published formulas."}, "values": {"longitudinal_sound_speed_of_a_polycrystal_in_km/s": 8.28, "shear_sound_speed_of_a_polycrystal_in_km/s": 4.94, "Debye_mean_of_the_sound_speeds_in_km/s": 5.25, "highest_sound_speed_in_any_direction_in_km/s": 10.05, "lowest_sound_speed_in_any_direction_in_km/s": 3.84, "acoustic_impedance_of_a_polycrystal_in_MRayl": 41.2, "Debye_temperature_from_the_elastic_constants_in_K": 731, "least_lattice_thermal_conductivity_at_300_K_by_Cahill's_model_in_W/(m_K)": 1.58, "lattice_thermal_conductivity_at_300_K_by_Slack's_formula_in_W/(m_K)": null}, "structure": {"cell": {"a": 4.09}, "sites": [["Ce", "1a", 0, 0, 0], ["B", "6f", 0.1984, 0.5, 0.5]], "relaxed_in": "PBEsol", "starting_structure": "a measured one from the Crystallography Open Database"}, "notes_on_the_results": {"notes": ["Sound, from the elastic constants by the DFT code's PBEsol: in a polycrystal 8.28 km/s lengthwise and 4.94 in shear, from a bulk modulus of 179 GPa, a shear modulus of 121 GPa and a density of 4.98 g/cm³. Its acoustic impedance is 41.2 MRayl.", "The three waves' speeds in km/s are 10.05, 3.84 and 3.84 along a. Over all directions they range from 3.84 to 10.05.", "Debye temperature: 731 K, from a mean speed of 5.25 km/s, which is over the single crystal's directions and weights the slowest waves most.", "Cahill's model gives 1.58 W/(m K) at 300 K for the conductivity that its lattice would have as a glass, which is roughly the least that it could have.", "In PBEsol it is a metal, whose electrons carry and scatter heat, so Slack's estimate is left out."]}, "run_times": {"this_calculation": ["PBEsol relaxation in a fixed cell for the elastic constants, 3 runs (7 atoms, 17×17×17 k-mesh, spin-polarised): from 9 s (3 steps) to 1.8 min (5 steps) on 16 vCPUs, summing to 2.7 min."]}}